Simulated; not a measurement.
{"fragment": "SiHOC(CH3)(CHC(CH3)(O))", "formula": "SiC5H8O2", "face": "NiSi(111)", "about": "Part of a network of reactions for the thermal atomic layer deposition of NiSi on itself. The slab was cut from the crystal at rev-vdW-DF2's lattice (a = 5.156, b = 3.364, c = 5.600 Å), and is 8.2 Å thick, with its lowest 57% of atoms held and Ni and Si outermost. In rev-vdW-DF2 it had the lowest surface energy, by only 1 to 3%, of 39 endings of 9 low-index faces that aren't polar, each in its smallest cell, at chemical potentials midway between those of the film's equilibria with its two neighbouring solids. In rev-vdW-DF2's tests of this slab with Cl, CO and an adatom, a finer k-mesh than the energies' moved an energy of adsorption by up to 0.01 eV (0.8%), a wider cell (where the site was the same) by 0.009 eV (0.7%), and more held layers by 0.03 eV (2.3%), where the percentages are of those energies' mean size.", "method": "Plane-wave PAW DFT. rev-vdW-DF2 made the structures and vibrations, from starts that learned potentials proposed, and r²SCAN+rVV10, optB88-vdW and RPBE are single points on those structures. optB88-vdW is close kin to rev-vdW-DF2, so their agreement shows little, and RPBE has no dispersion, so it binds large fragments too weakly. A star marks what is adsorbed. Each fragment is alone in its cell on a clean face, where a film that grows is crowded and rough. Energies are electronic, with no zero-point energy unless they say so. The slab is Ni42Si48, with its lowest 51 atoms held, in a cell of 1.16 nm² by 25 Å, with a dipole correction. Its k-mesh is 2×2 shifted for structures and 3×3 shifted for energies, which are extrapolated from a Gaussian smearing of 0.2 eV. Each energy had a search for lower electronic states. rev-vdW-DF2's also tested for a magnet, and the other methods have spin only where it found one. Free molecules and solids were relaxed in rev-vdW-DF2 too, in cells and meshes of their own, and each method has one cutoff for them and the slab. Atoms count as bonded within 1.22 times the sum of their covalent radii plus 0.1 Å, and hollows of different stacking aren't told apart. Wavenumbers are with the slab held still, so by the reduced mass the stretch of a bond to one of its atoms is too low, by up to about half where that atom is much the lighter.", "search": "The learned potential PET-MAD relaxed 112 starts, which were made by docking it at random sites. It then tried 96 changes to the lowest. Another learned potential relaxed 144 more starts. DFT relaxed 3 of the proposed structures.", "known_errors": ["Against 9 binding energies of H, O and small molecules on Ru, Rh and Ir, derived from measurements, the mean absolute error was 0.33 eV (29% of the mean size) in rev-vdW-DF2, 0.49 (43%) in r²SCAN+rVV10, 0.33 (29%) in optB88-vdW and 0.29 (25%) in RPBE. In rev-vdW-DF2, all of them were too strong. RPBE's error is mostly that of NH₃ and two alkanes, which it binds too weakly or not at all. In rev-vdW-DF2, 7 differences between them of over 0.2 eV (0.61 on average) were 25% off, and 100% had the right sign. So rev-vdW-DF2 missed our pass mark (0.2 eV and 25%, with differences under 50% off and 85% right in sign). Trends between faces are barely tested. No measured case had a halogen, a precursor or a large ligand, or was on Mo or a compound.", "A random 75 early fragments were searched again, about three times as hard and from another seed. In rev-vdW-DF2 that found a state over 0.1 eV lower (3% of a mean formation energy) in 6 of them, by at most 0.8 eV. The larger ones among them had had about 50 to 65 starts on PET-MAD, where later ones have 112."], "first_starts_that_became_something_else_on_PET-MAD": {"acac* + SiH*": 11, "cyclo[C(CH3)CHC(CH3)OSiHO]*": 10, "SiOC(CH3)(CHC(CH3)(O))* + H*": 7, "cyclo[C(CH3)CHC(CH3)OSiO]* + H*": 2, "others": 2}, "formation_energy_eV": {"reaction": "5 CH4(g) + 2 H2O(g) + SiH4(g) → SiHOC(CH3)(CHC(CH3)(O))* + 10 H2(g)", "rev-vdW-DF2": 2.72, "r²SCAN+rVV10": 3.12, "optB88-vdW": 2.54, "RPBE": 5.28, "range": "2.74 eV, 80% of their mean size (0.58 eV without RPBE)", "signs": "agree"}, "in_rev-vdW-DF2": {"bonded": "O to 1 Si; C to 1 Si; Si to 2 Si", "bonds_to_the_slab_Å": {"O6–Si(s)": [1.69], "C9–Si(s)": [2.04], "Si15–Si(s)": [2.39, 2.39]}, "own_bonds_Å": {"C1–C5": 1.49, "C5–O6": 1.37, "C5–C7": 1.35, "C7–C9": 1.49, "C9–C10": 1.54, "C9–O14": 1.45, "O14–Si15": 1.66, "Si15–H16": 1.5}, "bader_charge_e": -1.16, "bader_charges_e": {"C1": 0.04, "C5": 0.5, "O6": -1.37, "C7": -0.04, "C9": -0.03, "C10": 0.03, "O14": -1.32, "Si15": 1.54}, "work_function_eV": {"clean": 4.92, "with_it": 4.53}, "largest_move_of_a_slab_atom_Å": 0.24, "poses_and_their_eV_above_it_on_the_structures_mesh": [["O to 1 Si; C to 1 Si; Si to 2 Si", 0.0], ["C to 1 Si (×3); O to 1 Si; Si to 2 Si", 0.01], ["O to 1 Si; C to 1 Si; Si to 2 Si", 0.03]], "structure_Å": "C1 0.00 0.00 2.98; H2 -0.54 -0.68 2.30; H3 -0.73 0.69 3.44; H4 0.45 -0.63 3.77; C5 1.08 0.74 2.27; O6 1.98 -0.09 1.65; C7 1.22 2.09 2.32; H8 0.42 2.64 2.83; C9 2.40 2.91 1.93; C10 3.70 2.38 2.56; H11 3.94 1.37 2.21; H12 3.56 2.37 3.65; H13 4.54 3.04 2.30; O14 2.21 4.23 2.49; Si15 2.32 5.63 1.62; H16 2.01 6.71 2.61; Si(s) 2.44 -0.26 0.04; Si(s) 2.66 2.92 -0.10; Si(s) 0.93 5.30 -0.30; Si(s) 4.09 5.90 0.04"}, "run_times": ["a search for a fragment's poses with the learned potential PET-MAD (106 atoms): 926 s on 16 vCPUs (AMD EPYC).", "relaxations with a learned potential, and not DFT (106 atoms): 18 s on one shared H100.", "rev-vdW-DF2 relaxation of a slab, 4 runs (90 to 106 atoms): 40 to 152 s each on 16 vCPUs (AMD EPYC, Intel Xeon).", "rev-vdW-DF2 single point on a slab, with a search for lower electronic states, 4 runs (90 to 106 atoms): 27 to 443 s each on 16 vCPUs (AMD EPYC).", "r²SCAN+rVV10 single point on a slab, with a search for lower electronic states, 2 runs (90 to 106 atoms): 126 to 241 s each on 16 vCPUs (AMD EPYC).", "optB88-vdW single point on a slab, with a search for lower electronic states, 2 runs (90 to 106 atoms): 44 to 85 s each on 16 vCPUs (AMD EPYC).", "RPBE single point on a slab, with a search for lower electronic states, 2 runs (90 to 106 atoms): 29 to 79 s each on 16 vCPUs (AMD EPYC).", "rev-vdW-DF2 force constants of an adsorbate by finite differences in the DFT code, 3 runs (106 atoms): 426 to 923 s each on 16 vCPUs (AMD EPYC)."]}